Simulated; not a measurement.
{"formula": "Mg6ZnSn", "space_group": "P4/mmm", "property": "optical response and colour of a metal", "method": {"name": "r²SCAN", "program": "dft", "known_error": "In our tests on 21 metals, its reflectance near 633 nm missed the measured one by 4 percentage points in the median, but by 19 to 28 in copper, TiN and AuAl₂, and in an earlier test by 38 in VN."}, "notes": ["The spectrum is that of independent particles, without local fields or spin–orbit coupling. The free electrons' damping isn't calculated, but taken as 0.1 eV. The transitions between bands are smeared by 0.1 eV, and their lifetimes, which would smooth peaks and dips, are left out.", "A reflectance is a flat surface's at normal incidence, and the colour is that of its mirror reflection in daylight. They and ε are means over polarisations. The film is free-standing and has that mean ε, and the sunlight is AM1.5G. The sphere is far smaller than the wavelength, and a value for a range is a mean over photon energy. The dip is the lowest clear local minimum from 390 to 750 nm, and its place is only rough.", "The lowest plasmon is taken as the first energy at which ε₁ rises through zero with an ε₂ under 2, or under 5 if that zero is sharp. The strongest peak of energy loss can lie far higher. Over 8 eV ε₁ often grazes zero, so the plasmon can be many eV wide, and another zero could have counted. Its energy hasn't been tested against measurement."], "caution": "The crystal's structure or ground state is in some doubt; see the notes after the results.", "structure": {"cell": {"a": 4.382, "c": 8.757}, "sites": [["Mg", "1a", 0, 0, 0], ["Mg", "1b", 0, 0, 0.5], ["Mg", "4i", 0, 0.5, 0.2392], ["Zn", "1c", 0.5, 0.5, 0], ["Sn", "1d", 0.5, 0.5, 0.5]], "relaxed_in": "r²SCAN", "starting_structure": "a calculated one from the Alexandria database"}, "values": {"unscreened_plasma_energy_of_free_electrons_eV": 6.97, "polarisation_of_plasmon_and_onset": "none, as they are those of the mean ε", "lowest_plasmon_eV": 11.95, "interband_onset_eV": null, "reflectance_percent": {"450 nm": 77, "550 nm": 78, "633 nm": 77, "650 nm": 79}, "permittivity_at_633_nm": {"ε1": -22, "ε2": 19}, "dip_in_reflectance": {"wavelength_nm": 610, "reflectance_percent": 76}, "interband_ε2": {"0.5 eV": 96, "0.75 eV": 43, "1 eV": 40, "1.25 eV": 42, "1.5 eV": 36, "2 eV": 19, "3 eV": 8.6, "5 eV": 1.4}, "plasmonic_quality_−ε1/ε2_at_633_nm": 1.2, "colour_CIELAB": {"L*": 91, "a*": -1, "b*": 0, "C*": 1}, "sunlight_absorbed_by_an_opaque_piece_percent": 20, "daylight_through_a_10_nm_film_percent": 17, "width_of_hyperbolic_range_eV": 0.0, "absorption_of_a_small_sphere_in_water_um2_per_um3": {"400 to 700 nm": 8.8, "700 to 1350 nm": 2.3}, "mean_interband_ε2_from_800_to_2500_nm": 45}, "ground_state": {"method": "r²SCAN", "program": "dft", "energy_above_hull_meV_per_atom": 58, "magnetic_order": "none"}, "notes_on_the_results": {"notes": ["With the transitions between bands, the lowest plasmon lies at 11.95 eV, where the mean ε₁ rises through zero and ε₂, with the free electrons' part, is 0.13.", "The mean ε₂ of the transitions between bands is already over 1 at 0.3 eV, the lowest energy that is looked at, so no onset is given. A clear window, in which it stays under 1 just above the plasmon, is looked for only where the plasmon lies under 5 eV.", "At 633 nm, depending on the polarisation, it reflects 74% across c and 83% along c, a contrast of 9 points.", "The absorption of a small sphere of it in water has no strong, clear peak between 0.5 and 5 eV, but rises to 136 μm² per μm³ by 5 eV. The sphere's plasmon needs ε₁ near −3.5 and a small ε₂.", "The remaining notes are on the crystal's structure and ground state.", "Learned potentials relaxed some other structures of this formula and put them higher, and DFT didn't calculate them, so one may still be lower."]}, "run_times": {"this_property": ["r²SCAN single point with independent-particle optics (8 atoms, 384 k-points, 192-point k-mesh for the optics, 95 bands, k·p interpolation between the k-points): 91 s on 4 vCPUs (AMD EPYC)."]}}